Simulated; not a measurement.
{"formula": "Cs2GdYO4", "space_group": "P-3m1", "property": "relaxed structure and formation energy", "method": {"name": "r²SCAN", "program": "dft", "known_error": "On oxides and halides in our tests, it missed measured formation enthalpies by 0.07 eV per atom and volumes by 1% on average. Its competing phases and elements may have used any of our builds. Put on one zero, their energies agreed within 0.13 meV per atom in nine of ten, but about one magnetic run in fifty ended in another state."}, "notes": ["A learned potential took the relaxation's first steps, and DFT finished it. No distortion of lower symmetry was looked for, except any that an order of spins or orbitals brings, so the crystal may be unstable against one.", "The hull is built from a list of measured and predicted phases of these elements, in the same method. Most of those were relaxed by a learned potential and then loosely by DFT, which in a few left the potential's cell as it was.", "In our tests the cohesive energies of 22 transition metals missed by 0.4 eV per atom on average, and a compound carries its elements' errors in proportion.", "A label such as O1 counts that element's sites, in the structure's order.", "Our list of phases has no other structure of this formula, so none was compared.", "Its gap is called direct or indirect in the zone of the magnetic cell, which is twice as large as the crystal's primitive cell and folds its bands.", "The gap in r²SCAN is typically 20 to 30% too narrow, by our tests.", "r²SCAN can choose the wrong magnetic order, or give one to a crystal that really has none."], "structure": {"cell": {"a": 3.561, "c": 13.677}, "sites": [["Cs", "2d", "1/3", "2/3", 0.2511], ["Gd", "1a", 0, 0, 0], ["Y", "1b", 0, 0, 0.5], ["O", "2d", "1/3", "2/3", 0.5815], ["O", "2d", "1/3", "2/3", 0.9158]], "relaxed_in": "r²SCAN", "before_relaxation": {"source": "a calculated one from the Open Quantum Materials Database", "space_group": "P-3m1", "cell": {"a": 3.549, "c": 13.565}, "sites": [["Cs", "2d", "1/3", "2/3", 0.2502], ["Gd", "1a", 0, 0, 0], ["Y", "1b", 0, 0, 0.5], ["O", "2d", "1/3", "2/3", 0.5832], ["O", "2d", "1/3", "2/3", 0.9152]]}}, "values": {"formation_energy_eV_per_atom": -2.848, "energy_above_hull_meV_per_atom": 2, "cohesive_energy_eV_per_atom": 5.46, "band_gap_eV": 3.25, "gap_is_direct": false, "least_direct_gap_eV": 3.31, "density_g_per_cm3": 6.37, "volume_Å3_per_atom": 18.78, "magnetic_order": "antiferromagnetic", "kind_of_order_is_decided_in_this_method": true, "net_moment_μB_per_formula_unit": 0.0, "dimensions_of_bonding": 3, "is_polar": false, "nearest_neighbours_Å": {"Y–O": 2.34, "Gd–O": 2.36, "Cs–O": 3.07}, "neighbours": {"Cs": "6 O (3 at 3.07 and 3 at 3.08 Å) [distorted CsO₆ trigonal prism]", "Gd": "6 O at 2.36 Å [GdO₆ octahedron, angles 82 to 98°]", "Y": "6 O at 2.34 Å [YO₆ octahedron, angles 81 to 99°]", "O1": "3 Y at 2.34 Å and 3 Cs at 3.08 Å", "O2": "3 Gd at 2.36 Å and 3 Cs at 3.07 Å"}, "shortest_distances_of_other_pairs_Å": {"Cs–Cs": 3.56, "Gd–Gd": 3.56, "Y–Y": 3.56, "Cs–Y": 3.98}, "lowest_mixture_of_other_formulas": [{"formula": "CsGdO2", "space_group": "P6_3/mmc", "share_of_atoms": 0.5, "formation_energy_eV_per_atom": -2.81, "structure_is_from": "the Materials Project"}, {"formula": "CsYO2", "space_group": "P6_3/mmc", "share_of_atoms": 0.5, "formation_energy_eV_per_atom": -2.89, "structure_is_from": "the Materials Project"}], "energy_above_that_mixture_meV_per_atom": 2}, "notes_on_the_results": {"notes": ["Through its 6 O, Gd shares edges with 6 Gd. Through its 6 O, Y shares edges with 6 Y. That count leaves out Cs.", "The formation energy is relative to bcc Cs, ferromagnetic hcp Gd, hcp Y (ferromagnetic in r²SCAN, unlike the real metal; the moments lower that metal by about 40 meV per Y atom) and O₂ molecules.", "The relaxed crystal is itself among the listed phases, one from OQMD."]}, "run_times": {"relaxation_and_ground_state": ["The learned potential PET-OMat, first guess at the structure, which DFT may not use (8 atoms): 9 s on 4 vCPUs (AMD EPYC).", "r²SCAN single point, 8 runs (spin-polarised): from 10 s (8 atoms, 98 k-points, light settings) to 28 s (16 atoms, 48 k-points, light settings) on 4 vCPUs (Intel Xeon), summing to 2.4 min.", "r²SCAN single point, 3 runs (spin-polarised): from 11 s (16 atoms, 144 k-points) to 32 s (32 atoms, 24 k-points, light settings) on 16 vCPUs (Intel Xeon), summing to 66 s.", "r²SCAN relaxation (8 atoms, 98 k-points, spin-polarised, 5 steps): 15 s on 4 vCPUs (Intel Xeon).", "r²SCAN single point with band energies, 2 runs (16 atoms, 144 k-points, spin-polarised): 30 s (bands at 72 k-points) and 32 s (bands at 17 k-points) on 16 vCPUs (Intel Xeon).", "Together these used 45 vCPU-minutes."]}}